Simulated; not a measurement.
{"formula": "Ca8Ir2Cu", "space_group": "Cm", "property": "electric field gradients and quadrupole couplings", "method": {"name": "r²SCAN", "program": "dft", "known_error": "These runs use's own PAW data, which differ from the ground state's."}, "notes": ["The gradients are for atoms at rest. Vzz is the tensor's principal value of largest size. A coupling is the size of eQVzz/h, for the isotope's tabulated quadrupole moment Q (Stone, IAEA, INDC(NDS)-0833, 2021). A site's number counts its element's sites in the structure's order.", "Spin–orbit coupling is left out, which can move the gradients at and beside Ir. In our tests it moved some heavy elements' by next to nothing, and Bi's in Bi₂Se₃ by over half."], "caution": "Some of these results are doubtful; see the notes after them.", "values": {"sites": {"Ca1": {"Vzz_1e21_V_per_m2": -1.99, "asymmetry": 1.0, "isotope": "43Ca", "quadrupole_coupling_size_MHz": 1.96, "highest_NQR_line_MHz": 0.375}, "Ca2": {"Vzz_1e21_V_per_m2": 2.75, "asymmetry": 0.49, "isotope": "43Ca", "quadrupole_coupling_size_MHz": 2.72, "highest_NQR_line_MHz": 0.568}, "Ca3": {"Vzz_1e21_V_per_m2": -3.45, "asymmetry": 0.54, "isotope": "43Ca", "quadrupole_coupling_size_MHz": 3.41, "highest_NQR_line_MHz": 0.708}, "Ca4": {"Vzz_1e21_V_per_m2": -2.02, "asymmetry": 0.61, "isotope": "43Ca", "quadrupole_coupling_size_MHz": 1.99, "highest_NQR_line_MHz": 0.41}, "Ca5": {"Vzz_1e21_V_per_m2": 3.1, "asymmetry": 0.48, "isotope": "43Ca", "quadrupole_coupling_size_MHz": 3.06, "highest_NQR_line_MHz": 0.64}, "Ir": {"Vzz_1e21_V_per_m2": -10.2, "asymmetry": 0.13, "Vzz_axis": "at 82° to its shortest bond (to Ca)", "isotope": "191Ir", "quadrupole_coupling_size_MHz": 201, "highest_NQR_line_MHz": 101}, "Cu": {"Vzz_1e21_V_per_m2": -2.04, "asymmetry": 0.92, "isotope": "63Cu", "quadrupole_coupling_size_MHz": 10.9, "highest_NQR_line_MHz": 6.16}}}, "structure": {"cell": {"a": 8.846, "b": 12.909, "c": 5.893, "beta": 105.29}, "sites": [["Ca", "2a", 0, 0, 0], ["Ca", "2a", 0.2501, 0, 0.5866], ["Ca", "4b", 0.1211, 0.2673, 0.7876], ["Ca", "4b", 0.3235, 0.3641, 0.3721], ["Ca", "4b", 0.423, 0.1365, 0.1933], ["Ir", "4b", 0.1253, 0.1854, 0.291], ["Cu", "2a", 0.6223, 0, 0.9415]], "relaxed_in": "r²SCAN", "starting_structure": "a calculated one from the Alexandria database"}, "ground_state": {"method": "r²SCAN", "program": "dft", "energy_above_hull_meV_per_atom": 75, "magnetic_order": "none"}, "notes_on_the_results": {"notes": ["Among the atoms of Ir, Vzz lies along 2 different directions.", "By Löwdin's projections in the DFT code, Ir's d orbitals hold 8.40 electrons, and dxy + dx²−y² − (dxz + dyz)/2 − dz² is +0.01, with z along the axis of Vzz. These counts move charge from anions to cations, so they compare only between sites with like neighbours, and to about 0.03 electron. A positive imbalance makes Vzz more positive, but uneven p orbitals, which aren't counted, often outweigh it.", "The gradient at Ir is less sure than the known error says.", "At Ca1, Ca2, Ca3, Ca4, Ca5 and Cu, a coarser mesh of k-points may change the gradient by up to a quarter, or by 0.04 × 10²¹ V/m² where it is small.", "Where the asymmetry is near 1, Vzz's sign and axis say little."]}, "run_times": {"this_property": ["r²SCAN single point with electric field gradients (11 atoms, 640 k-points): 6.7 min on 4 vCPUs (Intel Xeon).", "r²SCAN single point with electric field gradients on a coarser k-mesh as a check (11 atoms, 324 k-points): 3.7 min on 4 vCPUs (Intel Xeon).", "r²SCAN single point (11 atoms, 324 k-points): 31 s on 16 vCPUs (AMD EPYC).", "Together these used 50 vCPU-minutes."]}}